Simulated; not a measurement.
{"formula": "ZrTiFe4", "space_group": "P-3m1", "property": "electric field gradients and quadrupole couplings", "method": {"name": "r²SCAN", "program": "dft", "known_error": "In our tests on 74 crystals, none a known magnet or with a U, 83 quadrupole couplings lay typically 10% from the measured ones, but small ones can be far off, and in four salts with nearly degenerate d orbitals Fe's Mössbauer splittings were mostly 1.6 to 3 times too large."}, "notes": ["The gradients are for atoms at rest. Vzz is the tensor's principal value of largest size. A coupling is the size of eQVzz/h, for the isotope's tabulated quadrupole moment Q (Stone, IAEA, INDC(NDS)-0833, 2021). A site's number counts its element's sites in the structure's order.", "At Zr, Fe1, Fe2 and Fe3, a coarser mesh of k-points may change the gradient by up to a quarter, or by 0.04 × 10²¹ V/m² where it is small.", "The gradients are those of the magnetic state, whose order, uneven filling of the orbitals or slight distortion can give a site a gradient or an asymmetry that the structure's symmetry forbids. Where it makes a site's atoms differ, the largest is given. An NQR line leaves out the hyperfine field of that order, which would split it.", "The remaining notes are on the crystal's structure and ground state.", "r²SCAN puts the magnetic metals Cr, Fe and Co too low in energy beside many of their compounds, so one that has been made can seem unstable, most of all where that element is among its competing phases.", "r²SCAN can give a metal moments that are too large, or that the real one lacks, and can choose the wrong order."], "structure": {"cell": {"a": 4.944, "c": 8.023}, "sites": [["Zr", "2d", "1/3", "2/3", 0.0679], ["Ti", "2d", "1/3", "2/3", 0.4464], ["Fe", "1a", 0, 0, 0], ["Fe", "1b", 0, 0, 0.5], ["Fe", "6i", 0.1681, 0.8319, 0.7439]], "relaxed_in": "r²SCAN", "starting_structure": "a calculated one from the Materials Project"}, "values": {"sites": {"Zr": {"Vzz_1e21_V_per_m2": 0.21, "asymmetry": 0.0, "isotope": "91Zr", "quadrupole_coupling_size_MHz": 0.914, "highest_NQR_line_MHz": 0.274}, "Ti": {"Vzz_1e21_V_per_m2": -0.57, "asymmetry": 0.0, "Vzz_axis": "along c (towards a neighbouring Zr)", "isotope": "49Ti", "quadrupole_coupling_size_MHz": 3.42, "highest_NQR_line_MHz": 0.733}, "Fe1": {"Vzz_1e21_V_per_m2": -5.45, "asymmetry": 0.0}, "Fe2": {"Vzz_1e21_V_per_m2": -7.26, "asymmetry": 0.0}, "Fe3": {"Vzz_1e21_V_per_m2": -5.31, "asymmetry": 0.33}}}, "ground_state": {"method": "r²SCAN", "program": "dft", "energy_above_hull_meV_per_atom": 12, "magnetic_order": "ferrimagnetic"}, "notes_on_the_results": {"notes": ["The remaining notes are on the crystal's structure and ground state.", "Another structure of this formula, one built by analogy with a form of HfZrFe₄, in space group F-43m, lies 12 meV per atom below the crystal."]}, "run_times": {"this_property": ["r²SCAN single point with electric field gradients, 2 runs (12 atoms, spin-polarised): 20 s (600 k-points) and 69 s (1,352 k-points) on 16 vCPUs."]}}